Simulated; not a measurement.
{"formula": "As2Te2Se", "space_group": "R-3m", "property": "shifts of the vibrations at Γ with pressure", "method": {"name": "harmonic modes at Γ, from force constants by displacements in r²SCAN+rVV10, in cells with 2% less and more volume, with the shape and atoms relaxed", "program": "The DFT code, with our own scripts for the modes and their slopes", "known_error": "In our tests on 14 insulators without moments, half of 62 measured slopes, all under 10 cm⁻¹ per GPa, were met within 0.4, and nine in ten within 1.1."}, "notes": ["A Grüneisen parameter is −d ln ν/d ln V, and a slope is that times the frequency over the bulk modulus, both at zero pressure and 0 K.", "In our tests, two codes' Grüneisen parameters differed by up to 0.15 for lines above 170 cm⁻¹, and mostly by up to 0.4 for those from 90 to 150, and none under 90 was compared. For a line near 90 cm⁻¹ that pressure softens fast, they were −5.9 and −4.4.", "Polar modes are taken at their transverse frequencies.", "The values leave out spin–orbit coupling.", "The remaining notes are on the crystal's structure and ground state.", "Without spin–orbit coupling, a narrow gap in r²SCAN+rVV10 of a compound of Sb, Te, Hg or Tl can be too wide as well as too narrow.", "With spin–orbit coupling a gap in r²SCAN+rVV10 is usually too narrow, so it needn't be nearer the real one than the gap without."], "values": {"highest_mode_slope_cm-1_per_GPa": 2.1, "highest_mode_gruneisen_parameter": 0.3, "least_gruneisen_parameter_of_modes_from_50_cm-1": 0.01, "modes": [{"frequency_cm-1": 51, "symmetry": "Eg", "allowed_in": "Raman", "gruneisen_parameter": 1.4, "slope_cm-1_per_GPa": 2.2, "kinetic_energy_and_motion": "Te 54%, As 46%"}, {"frequency_cm-1": 63, "symmetry": "Eu", "allowed_in": "infrared", "gruneisen_parameter": 2.6, "slope_cm-1_per_GPa": 5.2, "kinetic_energy_and_motion": "As 64%, Se 24%; stretches As–Te"}, {"frequency_cm-1": 81, "symmetry": "A1g", "allowed_in": "Raman", "gruneisen_parameter": 1.4, "slope_cm-1_per_GPa": 3.7, "kinetic_energy_and_motion": "Te 74%, As 26%"}, {"frequency_cm-1": 133, "symmetry": "Eu", "allowed_in": "infrared", "gruneisen_parameter": 0.4, "slope_cm-1_per_GPa": 1.7, "kinetic_energy_and_motion": "Se 60%, Te 35%"}, {"frequency_cm-1": 141, "symmetry": "Eg", "allowed_in": "Raman", "gruneisen_parameter": 0.7, "slope_cm-1_per_GPa": 2.9, "kinetic_energy_and_motion": "As 54%, Te 46%; stretches As–Te"}, {"frequency_cm-1": 146, "symmetry": "A2u", "allowed_in": "infrared", "gruneisen_parameter": 0.3, "slope_cm-1_per_GPa": 1.2, "kinetic_energy_and_motion": "Se 78%, Te 22%"}, {"frequency_cm-1": 198, "symmetry": "A2u", "allowed_in": "infrared", "gruneisen_parameter": 0.01, "slope_cm-1_per_GPa": 0.1, "kinetic_energy_and_motion": "As 69%, Te 25%; stretches As–Te"}, {"frequency_cm-1": 224, "symmetry": "A1g", "allowed_in": "Raman", "gruneisen_parameter": 0.3, "slope_cm-1_per_GPa": 2.1, "kinetic_energy_and_motion": "As 74%, Te 26%; stretches As–Te"}], "bulk_modulus_GPa": 31, "percent_change_of_axes_for_1_percent_of_volume": {"a": 0.14, "c": 0.73}}, "structure": {"cell": {"a": 3.954, "c": 29.543}, "sites": [["As", "6c", 0, 0, 0.3898], ["Te", "6c", 0, 0, 0.2221], ["Se", "3a", 0, 0, 0]], "relaxed_in": "r²SCAN+rVV10", "starting_structure": "a calculated one, made by putting other elements into a structure from the Materials Project or the Crystallography Open Database and relaxing it with the learned potential PET-OMat"}, "ground_state": {"method": "r²SCAN+rVV10", "program": "dft", "energy_above_hull_meV_per_atom": 2, "magnetic_order": "none"}, "notes_on_the_results": {"notes": ["A separate calculation of its harmonic spectrum, by frozen waves, found no imaginary mode at its own wavevectors."]}, "run_times": {"this_property": ["r²SCAN+rVV10 relaxation in a fixed cell, 5 runs (5 atoms, 392 k-points): from 4 s (1 step) to 15 s (4 steps) on 16 vCPUs, summing to 41 s.", "r²SCAN+rVV10 finite-difference Γ-point phonons with their ground state, 4 runs (5 atoms): from 57 s (392 k-points) to 2.5 min (1,250 k-points) on 16 vCPUs (Intel Xeon), summing to 6.7 min.", "Together these used 2.0 vCPU-hours."]}}